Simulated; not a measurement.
{"formula": "TlInW2O8", "space_group": "C2/c", "property": "electric field gradients and quadrupole couplings", "method": {"name": "r²SCAN", "program": "dft", "known_error": "In our tests on 74 crystals, 83 quadrupole couplings of various elements lay typically 10% from the measured ones, and within 25% four times in five, though small ones can be far off."}, "notes": ["The gradients are for atoms at rest. Vzz is the tensor's principal value of largest size. A coupling is the size of eQVzz/h, for the isotope's tabulated quadrupole moment Q (Stone, IAEA, INDC(NDS)-0833, 2021). A site's number counts its element's sites in the structure's order.", "Spin–orbit coupling is left out, which can move the gradients at and beside Tl, In and W. In our tests it moved some heavy elements' by next to nothing, and Bi's in Bi₂Se₃ by over half.", "We haven't compared a gradient at Tl and W with measurement, so the known error doesn't cover it.", "The remaining notes are on the crystal's structure and ground state.", "The gap in r²SCAN is typically 20 to 30% too narrow, by our tests."], "caution": "Some of these results are doubtful; see the notes after them.", "structure": {"cell": {"a": 10.897, "b": 10.167, "c": 7.423, "beta": 130.93}, "sites": [["Tl", "4e", 0, 0.2059, 0.25], ["In", "4e", 0, 0.775, 0.25], ["W", "8f", 0.1982, 0.5, 0.2242], ["O", "8f", 0.0117, 0.3875, 0.9539], ["O", "8f", 0.1405, 0.101, 0.7055], ["O", "8f", 0.1882, 0.4302, 0.4387], ["O", "8f", 0.1988, 0.1492, 0.1145]], "relaxed_in": "r²SCAN", "starting_structure": "a guess, made by putting other elements into another crystal's structure, and relaxing or resizing it with learned potentials"}, "values": {"sites": {"Tl": {"Vzz_1e21_V_per_m2": 2.63, "asymmetry": 0.82}, "In": {"Vzz_1e21_V_per_m2": 7.71, "asymmetry": 0.25, "Vzz_axis": "at 51° to its shortest bond (to O)", "isotope": "115In", "quadrupole_coupling_size_MHz": 144, "highest_NQR_line_MHz": 23.9}, "W": {"Vzz_1e21_V_per_m2": 20.5, "asymmetry": 0.72}, "O1": {"Vzz_1e21_V_per_m2": -4.28, "asymmetry": 0.86, "isotope": "17O", "quadrupole_coupling_size_MHz": 2.65, "highest_NQR_line_MHz": 0.716}, "O2": {"Vzz_1e21_V_per_m2": 2.59, "asymmetry": 0.43, "isotope": "17O", "quadrupole_coupling_size_MHz": 1.6, "highest_NQR_line_MHz": 0.464}, "O3": {"Vzz_1e21_V_per_m2": 2.93, "asymmetry": 0.26, "isotope": "17O", "quadrupole_coupling_size_MHz": 1.81, "highest_NQR_line_MHz": 0.536}, "O4": {"Vzz_1e21_V_per_m2": 4.46, "asymmetry": 0.74, "isotope": "17O", "quadrupole_coupling_size_MHz": 2.76, "highest_NQR_line_MHz": 0.763}}}, "ground_state": {"method": "r²SCAN", "program": "dft", "energy_above_hull_meV_per_atom": 0, "magnetic_order": "none"}, "notes_on_the_results": {"notes": ["By Löwdin's projections, In's p orbital along the axis of Vzz holds 0.36 electrons, and the two across it 0.40 each on average. These counts move charge from anions to cations, so they compare only between sites with like neighbours, and to about 0.03 electron. In our tests an imbalance of under 0.2 electron followed the gradient poorly.", "Where the asymmetry is near 1, Vzz's sign and axis say little."]}, "run_times": {"this_property": ["r²SCAN single point with electric field gradients (24 atoms, 5×5×5 k-mesh): 15 s on 16 vCPUs (Intel Xeon).", "r²SCAN single point (24 atoms, 5×5×5 k-mesh): 17 s on 16 vCPUs (Intel Xeon).", "Together these used 8.5 vCPU-minutes."]}}